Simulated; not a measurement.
{"formula": "MgCd3S4", "space_group": "P-43m", "property": "refractive index and optical absorption", "method": {"name": "r²SCAN+rVV10 by independent particles, moved to HSE06's gap, without excitons, local fields, phonons or spin–orbit coupling", "program": "dft", "known_error": "In our tests on 54 crystals with direct gaps over 1.2 eV, it missed the refractive index measured below the gap by 3% on average, while Abbe numbers were about a quarter too high, and absorption near the edge was often only half the measured."}, "notes": ["The onsets share the error of HSE06's gap. In our tests on 150 semiconductors to which it gave 1 to 4 eV, HSE06 missed the measured gap by 0.3 eV on average, and was up to about 1 eV too narrow in ionic ones.", "The remaining notes are on the crystal's structure and ground state.", "The gap in r²SCAN+rVV10 is typically 20 to 30% too narrow, by our tests."], "caution": "Some of these results are doubtful; see the notes after them.", "values": {"refractive_index_at_long_wavelengths": 2.2, "electronic_permittivity": 4.86, "refractive_index_at_589_nm": 2.32, "abbe_number": null, "onset_of_direct_absorption_at_1_per_μm_eV": 2.71, "onset_above_band_gap_eV": 0.02, "onset_of_direct_absorption_at_10_per_μm_eV": 3.82, "direct_absorption_at_589_nm_per_μm": 0, "efficiency_of_an_ideal_solar_cell_0.5_μm_thick_by_direct_absorption_percent": 8.4}, "structure": {"cell": {"a": 5.798}, "sites": [["Mg", "1a", 0, 0, 0], ["Cd", "3c", 0, 0.5, 0.5], ["S", "4e", 0.2435, 0.2435, 0.2435]], "relaxed_in": "r²SCAN+rVV10", "starting_structure": "a calculated one from the Alexandria database"}, "ground_state": {"method": "r²SCAN+rVV10", "program": "dft", "energy_above_hull_meV_per_atom": 17, "magnetic_order": "none"}, "notes_on_the_results": {"notes": ["Every transition is moved up by 0.60 eV, which makes the least direct gap 2.70 eV, as in HSE06. That is also its band gap.", "The transition across r²SCAN+rVV10's least direct gap, at Γ, is allowed: its Kane energy 2|p|²/m is 8.7 eV, as a mean over polarisations. That is summed over the 3 transitions within about 0.03 eV of the lowest.", "Up to 10 eV, the mean ε₂, smoothed, has peaks of 5.0 at 5.0 eV, 9.0 at 6.5 eV, 8.2 at 7.1 eV and 8.8 at 8.6 eV.", "The index rises by 0.1257 from 656 to 486 nm, for an Abbe number of 10.5, which doesn't count, since the crystal absorbs at or near those wavelengths.", "Sunlight (AM1.5G) offers 4.0 mA/cm² above the band gap of 2.70 eV, of which a film 500 nm thick on a mirror, with no reflection at its front, absorbs 3.8. With only the radiative loss of a perfect absorber with that gap, a film's efficiency would be 8.4%."]}, "run_times": {"this_property": ["HSE06 single point (8 atoms, 54 k-points): 9 s on 16 vCPUs (AMD EPYC).", "r²SCAN+rVV10 single point with independent-particle optics, 2 runs (8 atoms, 5×5×5 k-mesh): 11 s (1 k-point for the optics, 15 empty bands) and 36 s (37 empty bands) on 4 vCPUs.", "Together these used 5.5 vCPU-minutes."]}}